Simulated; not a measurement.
{"formula": "CaLa2N2", "space_group": "Immm", "property": "magnetic ground state among collinear orders", "method": {"name": "r²SCAN", "program": "dft", "known_error": "On metals with no moment on V to Ni or in an f shell in our tests, it told rightly whether a magnet has a net moment or is an antiferromagnet in 4 of 7, gave moments to 7 of 18 that have no magnetic order, and made weak magnets' moments several times too large. Its competing phases and elements may have used any of our builds. Put on one zero, their energies agreed within 0.13 meV per atom in nine of ten, but about one magnetic run in fifty ended in another state."}, "notes": ["The moments are spins alone, and a site's is that within a sphere whose radius is about 0.4 of its atom's shortest bond."], "caution": "Some of these results are doubtful; see the notes after them.", "structure": {"cell": {"a": 3.662, "b": 5.413, "c": 11.102}, "sites": [["Ca", "2a", 0, 0, 0], ["La", "4i", 0, 0, 0.3158], ["N", "4j", 0.5, 0, 0.1737]], "relaxed_in": "r²SCAN", "starting_structure": "a calculated one from the Alexandria database"}, "values": {"magnetic_order": "ferromagnetic", "kind_of_order_is_decided_in_this_method": false, "net_moment_μB_per_formula_unit": 0.63, "magnetisation_T": 0.067, "site_moments_μB": {"Ca": 0.03, "La": 0.04}, "spin_polarisation_at_fermi_level_percent": -34, "list_of_orders": [{"order": "parallel spins", "energy_meV_per_magnetic_atom": 0}, {"order": "no moments", "energy_meV_per_magnetic_atom": 18.3}]}, "ground_state": {"method": "r²SCAN", "program": "dft", "energy_above_hull_meV_per_atom": 109}, "notes_on_the_results": {"notes": ["By their coarse meshes of k-points, the list's energies can be several meV off.", "The polarisation is averaged over about 0.1 eV, and is negative since it favours the minority spin.", "The magnetic order is undecided, since no order with opposed spins was tried. The values are for parallel spins. The pairs that N bridges at over 140° are La–N–La at 5.41 Å (175°). DFT often gives a metal weak moments that the real one lacks, so this one's may not be real.", "This is the lowest state found from two collinear starts. The list's distances and energies, per La, are from rougher runs with fewer k-points, on the structure relaxed from parallel spins. With the two compared states relaxed and with the full k-points, the best other state lies 19.2 meV per La higher. Most of the moment lies outside the spheres of the atoms that count as magnetic, so these energies aren't couplings between those atoms' spins."]}}